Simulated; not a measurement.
{"formula": "Y2(CN2)3", "space_group": "C2/m", "property": "point defect", "of": {"defect": "Mg on Y's site"}, "method": {"name": "HSE06 supercell at one k-point, with the atoms held where r²SCAN left them after a search in PBEsol, and corrected for its size", "program": "VASP 6.6.1, with our DFT code for the band gap and the permittivities, and pydefect 0.10.1 for the correction", "known_error": "Only two deep acceptors' levels were checked, which were 0.06 and 0.13 eV deeper than measured; it binds localised holes less deeply than our study in r²SCAN, by up to 2 eV in the widest gaps."}, "notes": ["Charges from +1 to −1 were calculated, in a supercell of 66 atoms whose images lie 10.1 Å apart. There, at one mean-value k-point, away from Γ, VASP relaxed five defect structures with PBEsol, and then, with r²SCAN, the best at each charge that the defect held. A relaxation stops, often at its first step in the second functional, once it is predicted to gain under 4 meV more in the first or 8 meV in the second, and that gain is counted. One that runs out of steps may have up to 50 meV left. The size correction (after Kumagai and Oba) uses a static permittivity of 7.9 to 15.9 by axis.", "Only the nearest neighbours are listed, so longer bonds may be left out.", "The remaining notes are on the crystal's structure and ground state.", "The gap in r²SCAN is typically 20 to 30% too narrow, by our tests."], "caution": "Some of these results are doubtful; see the notes after them.", "structure": {"cell": {"a": 14.299, "b": 3.779, "c": 5.22, "beta": 95.95}, "sites": [["Y", "4i", 0.1342, 0, 0.5704], ["C", "2a", 0, 0, 0], ["C", "4i", 0.3284, 0, 0.9057], ["N", "4i", 0.0118, 0, 0.2354], ["N", "4i", 0.31, 0, 0.6682], ["N", "4i", 0.3434, 0, 0.1377]], "relaxed_in": "r²SCAN", "starting_structure": "a calculated one from the Materials Cloud three-dimensional crystals database, as copied in the data set Massive Atomic Diversity"}, "values": {"host_band_gap_eV": 3.57, "stable_charges": [0, -1], "further_charges_may_be_stable": true, "transition_levels": [{"charges": "0/-1", "above_valence_band_eV": 0.61, "below_conduction_band_eV": 2.96}]}, "ground_state": {"method": "r²SCAN", "program": "our DFT code", "energy_above_hull_meV_per_atom": 0, "magnetic_order": "none"}, "notes_on_the_results": {"notes": ["VASP then ran HSE06 on two of the defect's structures and on the perfect cell, with the atoms held. Those are the states that were stable in r²SCAN or might become so, and the hybrid hasn't tested any other charge. The valence-band top is the perfect cell's highest level, moved by r²SCAN's step from its k-point to the true top, and the gap of 3.6 eV is HSE06's by our DFT code.", "As the Fermi level rises through the gap, the defect's charge goes from 0 to −1. (0/−1) lies 0.61 eV above the valence-band top and 2.96 eV below the conduction-band bottom. No positive state was found to be stable in the gap (but no starting structure put a second hole into the first one's distortion).", "Counting from the valence-band top, the study from r²SCAN's energies, in the same gap, has (0/−1) at 1.04 eV. That study's energy at a charge of 0 isn't plain r²SCAN's, whose self-interaction tends to spread a carrier. The trapped hole's energy is taken from its orbital, as calculated in the same structure without that carrier.", "At a charge of −1, it has 7 N at 2.25 to 2.48 Å, where Y had 7 N at 2.34 to 2.51 Å. At a charge of 0, with one unpaired electron and 63% of the atoms' spin on two N, it has 6 N at 2.25 to 2.40 Å, where Y had 7 N at 2.34 to 2.51 Å (of which 1 N is now 2.95 Å away), and lies 0.3 Å off the site.", "At a charge of 0 a carrier has a wide orbital, which in so small a cell gains up to 0.16 eV too much by exchange with itself, so it may be bound that much less. With self-interaction taken out, the study in r²SCAN traps a hole 1.04 eV from the valence-band top, at a charge of 0. Methods can differ by half an eV or more on such a carrier, even on one structure.", "HSE06 often makes so wide a gap too narrow, by a few tenths of an eV or, in the widest, by over 2 eV, so levels may lie further from one edge or both than is given, and one just inside the true gap may be missed."]}, "run_times": {"this_property": ["Our DFT code, r²SCAN single point (11 atoms, 72 k-points): 6 s on 4 vCPUs (Intel Xeon).", "Our DFT code, HSE06 single point with band energies (11 atoms, 72 k-points, bands at 3 k-points): 37 s on 16 vCPUs (AMD EPYC).", "Our DFT code, r²SCAN single point with band energies (11 atoms, 162 k-points, bands at 4 k-points): 8 s on 4 vCPUs (AMD EPYC).", "Our DFT code, r²SCAN DFPT Γ-point phonons, permittivity and Born charges with their ground state (11 atoms, 135 k-points, further k-points of its own for the field's response): 19 s on 16 vCPUs (AMD EPYC).", "pydefect, finite-size charge corrections, 13 runs: 2 to 3 s each on 4 vCPUs, summing to 32 s.", "Its runs, timed or not, include those on the perfect crystal, and the semilocal search for the defect's structures."]}}